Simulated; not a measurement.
{"formula": "Mg3MnBr8", "space_group": "R-3m", "property": "band gap", "method": {"name": "HSE06, without phonons or spin–orbit coupling", "program": "dft"}, "notes": ["Whether the gap is direct is judged in the zone of the magnetic cell, which is twice as large as the crystal's primitive cell and folds its bands.", "Excitations within a partly filled d shell can absorb light far below this gap.", "The remaining notes are on the crystal's structure and ground state.", "r²SCAN+U+rVV10 can choose the wrong magnetic order, or give one to a crystal that really has none."], "values": {"band_gap_eV": 4.84, "gap_type": "direct", "least_direct_gap_eV": 4.84, "sizes_of_the_largest_moments_within_atomic_spheres_μB": {"Mn": 4.56}}, "structure": {"cell": {"a": 7.673, "c": 18.827}, "sites": [["Mg", "9d", 0.5, 0, 0.5], ["Mn", "3b", 0, 0, 0.5], ["Br", "6c", 0, 0, 0.2462], ["Br", "18h", 0.1655, 0.8345, 0.0867]], "relaxed_in": "r²SCAN+U+rVV10 (U = 1.7 eV on Mn)", "starting_structure": "a calculated one from the Alexandria database"}, "ground_state": {"method": "r²SCAN+U+rVV10", "program": "dft", "energy_above_hull_meV_per_atom": 1, "band_gap_eV": 4.11, "magnetic_order": "antiferromagnetic"}, "notes_on_the_results": {"notes": ["The remaining notes are on the crystal's structure and ground state.", "The crystal's relaxation began in space group C2/m with 12 atoms in the primitive cell, and ended within 0.03 Å of the higher symmetry of space group R-3m.", "The spins lie 7.7 Å or more apart and hardly couple, so they would be paramagnetic at all but the lowest temperatures."], "on_the_method": {"known_error": "We have no test on such salts of divalent manganese, and in our tests on ten ionic halides without moments, to which it gave 4 to 6 eV, HSE06 was 1.1 to 2.6 eV narrower than the measured band gap."}}, "run_times": {"this_property": ["HSE06 single point with band energies (24 atoms, 8 k-points, bands at 5 k-points, spin-polarised): 49 s on 16 vCPUs (AMD EPYC)."]}}